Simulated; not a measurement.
{"formula": "Li4AlIrO6", "space_group": "C2", "property": "plasma frequency and Fermi velocity", "method": {"name": "r²SCAN", "program": "The DFT code and BoltzTraP2 26.3.1", "known_error": "In our tests on 28 metals, its plasma frequencies missed the measured ones by 13% in the median and were mostly too high, most of all in the magnets Fe and FeSn, at 1.7 and 2.6 times the measured."}, "notes": ["BoltzTraP2 interpolated the bands from 1550 irreducible k-points. The sums over the Fermi surface are at 300 K, without spin–orbit coupling. The plasma frequency is Drude's, unscreened. All electrons are taken to have one mean free path λ, which isn't calculated. Correlations that make electrons heavier are left out.", "These are the figures of the magnetic order that is given, and can change much with that order.", "The remaining notes are on the crystal's structure and ground state.", "Without a U, r²SCAN can turn an insulating oxide or halide with moments into a metal.", "The magnetic orders were compared without spin–orbit coupling, which is strong on Ir, and can change which is lowest.", "r²SCAN can give a metal moments that are too large, or that the real one lacks, and can choose the wrong order."], "caution": "Some of these results are doubtful; see the notes after them.", "values": {"plasma_frequency_eV": 0.57, "rms_fermi_velocity_1e5_m_per_s": 1.15, "resistivity_times_mean_free_path_1e-16_ohm_m2": 186, "lowest_plasma_frequency_eV": 0.35, "highest_plasma_frequency_eV": 0.77, "resistivity_times_mean_free_path_along_best_axis_1e-16_ohm_m2": 109, "resistivity_times_mean_free_path_along_worst_axis_1e-16_ohm_m2": 404, "spin_polarisation_of_current_percent": -100}, "structure": {"cell": {"a": 5.012, "b": 8.692, "c": 5.037, "beta": 109.6}, "sites": [["Li", "2a", 0, 0, 0], ["Li", "2a", 0, 0.321, 0], ["Li", "2a", 0, 0.6581, 0], ["Li", "2b", 0, 0.1586, 0.5], ["Al", "2b", 0, 0.4932, 0.5], ["Ir", "2b", 0, 0.8262, 0.5], ["O", "4c", 0.221, 0.6544, 0.7291], ["O", "4c", 0.2385, 0.4847, 0.275], ["O", "4c", 0.2473, 0.3394, 0.7246]], "relaxed_in": "r²SCAN", "starting_structure": "a calculated one from the Open Quantum Materials Database"}, "ground_state": {"method": "r²SCAN", "program": "dft", "energy_above_hull_meV_per_atom": 18, "magnetic_order": "ferromagnetic", "kind_of_order_is_decided_in_this_method": false}, "notes_on_the_results": {"notes": ["The plasma frequency is 0.77 eV at 2° from the normal to the bc plane, 0.50 along b and 0.35 at 2° from c, with a root mean square of 0.57.", "The resistivity times λ is 109 × 10⁻¹⁶ Ω m² at 4° from the normal to the bc plane, 220 along b and 404 at 4° from c, with a harmonic mean of 186.", "The mean plasma frequency is 0.00 eV for the majority spin and 0.57 eV for the minority spin, which add in squares. In these sums the two spins have 0.00 and 0.08 states per eV and atom. With one relaxation time, the current's spin polarisation is 100%, in favour of the minority spin.", "In this method it has few carriers, whose number rests on a slight overlap of the bands, so these figures are only rough.", "The remaining notes are on the crystal's structure and ground state.", "The magnetic order is undecided, since the lowest states are too close to rank with confidence.", "Spin–orbit coupling takes the ground state's density of states at the Fermi level from 0.11 to 0.17 per eV per atom.", "By the formula's charges, its Ir has four 5d electrons, and in an octahedron spin–orbit coupling usually leaves such an ion with no moment (J = 0). So the real crystal may well have no moments on Ir, and no order of them. In our tests K₂OsBr₆ and Ba₂YIrO₆ kept their moments even with the coupling, though both are really non-magnetic (Warzanowski et al., doi:10.1103/PhysRevB.108.125120, 2023; and Hammerath et al., arXiv:1707.06027, 2017)."]}, "run_times": {"this_property": ["r²SCAN single point with band energies, 6 runs (12 atoms, 10×10×10 k-mesh, spin-polarised): from 25 s (bands at 320 k-points) to 61 s (bands at 595 k-points) on 16 vCPUs, summing to 4.5 min.", "BoltzTraP2, band interpolation and Boltzmann transport, 3 runs (12 atoms, 4 bands): from 3 s (205 irreducible k-points) to 12 s (1,550 irreducible k-points) on 4 vCPUs, summing to 19 s.", "Together these used 72 vCPU-minutes."]}}